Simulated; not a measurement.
{"formula": "Nb4NiP", "space_group": "P4/mcc", "property": "phonon spectrum", "method": {"name": "harmonic phonons by finite displacements in r²SCAN", "program": "The DFT code for the forces and phonopy 4.13 for the interpolation, with our own scripts for the force constants and sums", "known_error": "In our tests on crystals that r²SCAN makes metals without moments, the entropy at 298 K was typically 2% from the measured one and at worst 13% too low (13 crystals), the highest optical frequency at Γ, without any longitudinal shift, typically 4% and at worst 14% (14), and the zone's boundary wasn't tested."}, "notes": ["The force constants are from frozen waves at 7 distinct wavevectors, on a superlattice that is at least 15 Å across.", "The electrons are smeared by 0.15 eV, which weakens any anomaly that comes from the Fermi surface.", "The sums over the modes are given whether or not the crystal survives to each temperature, and leave out anharmonicity, thermal expansion and the electrons' part.", "The k-points can move a metal's low modes far: in our tests a denser mesh raised one by half in one metal, and made a large imaginary one real in another.", "An instability that the Fermi surface causes between the calculated wavevectors could be missed, as could a weak one to a uniform strain.", "The Debye temperature is that of a Debye spectrum with the same mean frequency, and can lie far from the usual one, which rests on the sound waves.", "The dispersion's lines are in the reciprocal axes of the conventional cell, and run from Γ up to the wave that doubles the primitive cell. A point with * is interpolated, which is least sure for the lowest branches, and can make a real mode imaginary.", "The remaining notes are on the crystal's structure and ground state.", "A real form can lie above another if it is made at high pressure or temperature. DFT can also misrank two forms, as r²SCAN puts rutile above anatase, and hcp Co above bcc."], "caution": "The crystal's structure or ground state is in some doubt; see the notes after the results.", "structure": {"cell": {"a": 6.142, "c": 4.963}, "sites": [["Nb", "8m", 0.1625, 0.3381, 0], ["Ni", "2a", 0, 0, 0.25], ["P", "2c", 0.5, 0.5, 0.25]], "relaxed_in": "r²SCAN", "starting_structure": "a calculated one from the Materials Project"}, "values": {"has_imaginary_modes": false, "highest_frequency_cm-1": 377, "optical_frequencies_at_gamma_cm-1": [122, 122, 148, 152, 152, 166, 166, 166, 167, 167, 171, 173, 173, 173, 176, 183, 188, 206, 210, 212, 222, 223, 232, 232, 251, 264, 264, 294, 351, 351, 360, 377, 377], "frequencies_at_zone_boundary_cm-1": {"X": [87, 87, 91, 99, 127, 132, 134, 145, 148, 150, 154, 160, 166, 169, 175, 179, 180, 183, 188, 194, 195, 201, 213, 218, 228, 236, 236, 252, 260, 265, 298, 350, 352, 354, 371, 376], "M": [90, 90, 92, 110, 126, 126, 128, 133, 148, 153, 153, 163, 175, 175, 183, 185, 189, 190, 197, 198, 198, 201, 212, 212, 217, 235, 235, 249, 258, 258, 300, 350, 351, 351, 372, 372], "Z": [103, 103, 103, 103, 137, 137, 146, 146, 146, 146, 159, 159, 159, 159, 162, 162, 180, 180, 188, 188, 199, 199, 217, 217, 252, 252, 252, 252, 256, 256, 302, 302, 350, 350, 350, 350], "A": [106, 106, 123, 123, 131, 131, 131, 131, 144, 144, 144, 144, 164, 164, 177, 177, 187, 187, 199, 199, 199, 199, 213, 213, 250, 250, 250, 250, 262, 262, 299, 299, 348, 348, 348, 348], "R": [115, 115, 118, 118, 131, 131, 131, 131, 148, 148, 153, 153, 166, 166, 172, 172, 187, 187, 188, 188, 205, 205, 207, 207, 251, 251, 256, 256, 259, 259, 301, 301, 346, 346, 351, 351]}, "dispersion_cm-1": {"(ζ, 0, 0)": {"ζ = 0": [0, 0, 0, 122, 122, 148, 152, 152, 166, 166, 166, 167, 167, 171, 173, 173, 173, 176, 183, 189, 206, 210, 212, 222, 223, 232, 232, 251, 264, 264, 294, 351, 351, 360, 377, 377], "ζ = 1/4*": [46, 47, 85, 115, 126, 133, 144, 149, 150, 155, 157, 164, 166, 173, 175, 176, 182, 183, 186, 190, 202, 206, 212, 219, 225, 234, 235, 251, 262, 265, 296, 350, 351, 357, 374, 376], "ζ = 1/2": [87, 87, 91, 99, 127, 132, 134, 145, 148, 150, 154, 160, 166, 169, 175, 179, 180, 183, 188, 194, 195, 201, 213, 218, 228, 236, 236, 252, 260, 265, 298, 350, 352, 354, 371, 376]}, "(ζ, ζ, 0)": {"ζ = 0": [0, 0, 0, 122, 122, 148, 152, 152, 166, 166, 166, 167, 167, 171, 173, 173, 173, 176, 183, 189, 206, 210, 212, 222, 223, 232, 232, 251, 264, 264, 294, 351, 351, 360, 377, 377], "ζ = 1/4*": [63, 63, 111, 111, 128, 130, 130, 136, 154, 154, 158, 162, 168, 171, 174, 179, 180, 184, 186, 201, 204, 205, 208, 214, 226, 233, 237, 251, 262, 263, 297, 350, 351, 355, 374, 374], "ζ = 1/2": [90, 90, 92, 110, 126, 126, 128, 133, 148, 153, 153, 163, 175, 175, 183, 185, 189, 190, 197, 198, 198, 201, 212, 212, 217, 235, 235, 249, 258, 258, 300, 350, 351, 351, 372, 372]}, "(0, 0, ζ)": {"ζ = 0": [0, 0, 0, 122, 122, 148, 152, 152, 166, 166, 166, 167, 167, 171, 173, 173, 173, 176, 183, 189, 206, 210, 212, 222, 223, 232, 232, 251, 264, 264, 294, 351, 351, 360, 377, 377], "ζ = 1/4*": [57, 57, 107, 122, 122, 145, 145, 151, 151, 154, 159, 159, 163, 163, 170, 170, 172, 188, 190, 200, 203, 207, 213, 219, 220, 241, 241, 262, 262, 270, 282, 344, 345, 345, 370, 370], "ζ = 1/2": [103, 103, 103, 103, 137, 137, 146, 146, 146, 146, 159, 159, 159, 159, 162, 162, 180, 180, 188, 188, 199, 199, 217, 217, 252, 252, 252, 252, 256, 256, 302, 302, 350, 350, 350, 350]}}, "density_of_states": {"bin_width_cm-1": 20, "percent_of_modes": [0, 0, 1, 1, 3, 6, 9, 13, 12, 12, 10, 4, 8, 4, 3, 1, 1, 9, 4]}, "mean_frequency_cm-1": 204, "mean_frequency_by_element_cm-1": {"Nb": 171, "Ni": 229, "P": 315}, "debye_temperature_of_the_mean_frequency_K": 392, "widest_gap_cm-1": 0, "zero_point_energy_meV_per_atom": 38.0, "vibrational_free_energy_meV_per_atom": {"50 K": 38, "100 K": 36, "200 K": 21, "298 K": -3, "600 K": -120, "1000 K": -334}, "vibrational_entropy_J_per_K_mol_atoms": {"50 K": 1.5, "100 K": 7.5, "200 K": 19.5, "298 K": 28.2, "600 K": 44.8, "1000 K": 57.4}, "isochoric_heat_capacity_J_per_K_mol_atoms": {"50 K": 4.4, "100 K": 13.2, "200 K": 20.6, "298 K": 22.8, "600 K": 24.4, "1000 K": 24.7}, "isochoric_specific_heat_at_298_K_J_per_g_K": 0.297, "mean_on_site_force_constant_N_per_m": {"Nb": 174, "Ni": 191, "P": 190}, "rms_displacement_along_one_axis_at_298_K_Å": {"Nb": 0.062, "Ni": 0.06, "P": 0.065}, "rms_displacement_along_one_axis_at_0_K_Å": {"Nb": 0.034, "Ni": 0.037, "P": 0.044}, "rms_displacement_by_axis_at_298_K_Å": {"Nb": {"c": 0.065, "perpendicular to c": 0.061}, "Ni": {"c": 0.058, "perpendicular to c": 0.062}, "P": {"c": 0.066, "perpendicular to c": 0.064}}}, "ground_state": {"method": "r²SCAN", "program": "dft", "energy_above_hull_meV_per_atom": 107, "magnetic_order": "none"}, "notes_on_the_results": {"notes": ["The zone's boundary is listed only where a wave doubles the cell. The softest mode there has 80% of its kinetic energy on Nb and 19% on Ni, and moves the atoms mostly along c. Ni moves furthest.", "The spectrum has no gap wider than 6 cm⁻¹.", "The remaining notes are on the crystal's structure and ground state.", "The crystal lies 107 meV per atom above another structure of this formula, one from our own calculations in space group P4/nbm."]}, "run_times": {"this_property": ["r²SCAN single point (12 atoms, 512 k-points): 21 s on 4 vCPUs (AMD EPYC).", "r²SCAN single point, 38 runs: from 24 s (12 atoms, 512 k-points) to 4.2 min (48 atoms, 128 k-points) on 16 vCPUs, summing to 62 min.", "phonopy, phonon spectrum and thermal properties from given force constants (12 atoms): 1 s on 4 vCPUs (Intel Xeon).", "phonopy, phonon density of states from given force constants (12 atoms): 1 s on 4 vCPUs (Intel Xeon).", "phonopy, phonon dispersion from given force constants (12 atoms): 1 s on 4 vCPUs (Intel Xeon).", "Together these used 17 vCPU-hours."]}}